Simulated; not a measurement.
{"material": "amorphous Ta₀.₇Ga₀.₃O₂.₂ on Si", "family": "amorphous insulators on silicon, germanium and other cubic channels", "design": {"channel": "Si", "host": "Ta", "guest": "Ga", "share": 0.3, "nitrogen": 0}, "what": "one periodic stack of amorphous Ta₀.₇Ga₀.₃O₂.₂ and Si(001), with two interfaces", "formula": "Ga11Ta25O95Si88", "method": "A stack is periodic, with two abrupt interfaces on Si(001), and has no native oxide, interlayer, hydrogen or fixed charge. The insulator has just enough extra anions to take the electrons of the faces' cut bonds. The insulator was melted and quenched between the faces by the learned potential PET-MAD, with every mass set to 25 u, under restraints that keep the channel whole, its back bonds free of anions, the anions apart and the film unpolarised. Then r²SCAN relaxed it for up to about eight steps at one k-point, with the channel's inner planes held, and lined up the two sides by the potentials at their atoms. The insulator's edges are medians over 6 cells of the glass alone, which PET-MAD quenched and r²SCAN relaxed. They are from PBE0 with 1/ε∞ of exact exchange, in one snapshot of PET-MAD's zero-point and 300 K vibrations. The channel's edges are HSE06's at r²SCAN's lattice, with the valence edge raised as spin–orbit coupling raises r²SCAN's. The code is our DFT code, but for the channel's lattice and spin–orbit shift and the glass's ε∞, which are VASP's.", "check_against_measurements": {"summary": "This method failed its check, against internal photoemission from one group on 12 channels and photoemission from seven groups on silicon. Between channels, a change in the insulator's conduction edge over the channel's valence edge was 0.68 eV off (root mean square), where 0.5 was allowed and predicting no change gives 0.70. A change of insulator was 0.69 eV off for electrons, against 0.64, and 0.87 for holes, against 0.92. Without silica, both were about twice as far off as predicting no change. Against internal photoemission, the conduction edges of insulators other than silica lay 0.5 eV too low on silicon, on average, and 0.5 eV too high on germanium. Barriers for holes were 0.7 eV too high on average, and Al₂O₃'s and HfO₂'s on silicon 0.9 to 2.3 eV too high. Nine of the alloy channels weren't compared, SiGe among them. The channel's gap, which the barrier for electrons subtracts, is unchecked, as are the density, the permittivity and the bonds.", "properties": {}}, "caveats": ["The potential feels no long-range field, and it sets where the ions near the interface end up, and so the interface's dipole. Melting eight pairs again in r²SCAN moved their mean barriers by up to 0.7 eV, and the standard errors leave that out.", "A stack has a gap if r²SCAN gives it over 0.3 eV at its one k-point. The others are averaged in, and the mean is unsound if they are the majority.", "By our own rule, a cell is partly crystallised if its cations' strongest Bragg peak is over half a perfect crystal's. Glassy ones have 0.15 to 0.4 of it, and some lie between.", "The hybrid's gaps of these glasses can miss those of real films by about 2 eV either way. Silica's is 9.9 eV against a measured 8.9 (Afanas'ev and Stesmans, 2000)."], "against_photoemission": "This very pair wasn't compared. In the check's Ta₂O₅ on Si, the barrier for holes is 0.53 eV above one group's measured value. This design may miss by another amount.", "this_stack": {"electron_barrier_ev": 1.171, "hole_barrier_ev": 3.765, "r2scan_gap_at_one_k_point_ev": 1.223}, "mean_of_all_stacks": {"electron_barrier_ev": 0.828, "hole_barrier_ev": 4.109, "percent_with_a_gap": 90.0}, "partly_crystallised": false, "strongest_bragg_peak_of_the_cations": 0.209, "mean_atom_of_the_channel_faces": {"bonds_to_insulator_anions": 2.0, "bonds_to_insulator_cations": 0.0, "bonds_along_the_face": 0.0, "share_with_under_four_bonds": 0.0}, "largest_force_left_ev_angstrom": 0.091, "quench_ps": 13.8, "structure_from_learned_potential": {"lattice_angstrom": [[10.88, 0.0, 0.0], [0.0, 10.88, 0.0], [0.0, 0.0, 31.96]], "sites_fractional": [["Si", 0.0113, 0.0193, 0.4292], ["Si", 0.2145, 0.226, 0.4209], ["Si", 0.9737, 0.4894, 0.4258], ["Si", 0.2786, 0.7786, 0.4285], ["Si", 0.4771, 0.9955, 0.4297], ["Si", 0.7637, 0.2837, 0.4327], ["Si", 0.5213, 0.532, 0.4217], ["Si", 0.7264, 0.7357, 0.4243], ["Si", 0.1148, 0.3795, 0.3826], ["Si", 0.3702, 0.1255, 0.3829], ["Si", 0.1234, 0.8766, 0.3868], ["Si", 0.3742, 0.636, 0.3822], ["Si", 0.6249, 0.3774, 0.3844], ["Si", 0.8675, 0.1309, 0.3882], ["Si", 0.6195, 0.8847, 0.3854], ["Si", 0.8701, 0.6288, 0.3823], ["Si", 0.9938, 0.2483, 0.3412], ["Si", 0.2472, 0.9974, 0.3409], ["Si", 0.0018, 0.7519, 0.3419], ["Si", 0.2497, 0.5017, 0.3416], ["Si", 0.4994, 0.2508, 0.3417], ["Si", 0.7498, 0.0037, 0.3428], ["Si", 0.5026, 0.7562, 0.3402], ["Si", 0.7493, 0.4996, 0.3401], ["Si", 0.125, 0.125, 0.2979], ["Si", 0.375, 0.375, 0.2979], ["Si", 0.125, 0.625, 0.2979], ["Si", 0.375, 0.875, 0.2979], ["Si", 0.625, 0.125, 0.2979], ["Si", 0.875, 0.375, 0.2979], ["Si", 0.625, 0.625, 0.2979], ["Si", 0.875, 0.875, 0.2979], ["Si", 0.0, 0.0, 0.2553], ["Si", 0.25, 0.25, 0.2553], ["Si", 0.0, 0.5, 0.2553], ["Si", 0.25, 0.75, 0.2553], ["Si", 0.5, 0.0, 0.2553], ["Si", 0.75, 0.25, 0.2553], ["Si", 0.5, 0.5, 0.2553], ["Si", 0.75, 0.75, 0.2553], ["Si", 0.125, 0.375, 0.2128], ["Si", 0.375, 0.125, 0.2128], ["Si", 0.125, 0.875, 0.2128], ["Si", 0.375, 0.625, 0.2128], ["Si", 0.625, 0.375, 0.2128], ["Si", 0.875, 0.125, 0.2128], ["Si", 0.625, 0.875, 0.2128], ["Si", 0.875, 0.625, 0.2128], ["Si", 0.0, 0.25, 0.1702], ["Si", 0.25, 0.0, 0.1702], ["Si", 0.0, 0.75, 0.1702], ["Si", 0.25, 0.5, 0.1702], ["Si", 0.5, 0.25, 0.1702], ["Si", 0.75, 0.0, 0.1702], ["Si", 0.5, 0.75, 0.1702], ["Si", 0.75, 0.5, 0.1702], ["Si", 0.125, 0.125, 0.1277], ["Si", 0.375, 0.375, 0.1277], ["Si", 0.125, 0.625, 0.1277], ["Si", 0.375, 0.875, 0.1277], ["Si", 0.625, 0.125, 0.1277], ["Si", 0.875, 0.375, 0.1277], ["Si", 0.625, 0.625, 0.1277], ["Si", 0.875, 0.875, 0.1277], ["Si", 0.9985, 0.0018, 0.0829], ["Si", 0.2504, 0.2491, 0.0842], ["Si", 0.998, 0.4997, 0.088], ["Si", 0.2535, 0.7501, 0.085], ["Si", 0.5005, 0.9993, 0.0848], ["Si", 0.7532, 0.2451, 0.0839], ["Si", 0.4996, 0.5004, 0.0828], ["Si", 0.746, 0.7528, 0.0841], ["Si", 0.1171, 0.3755, 0.0452], ["Si", 0.3742, 0.1207, 0.0418], ["Si", 0.1312, 0.8779, 0.043], ["Si", 0.3759, 0.6296, 0.0391], ["Si", 0.6267, 0.3695, 0.042], ["Si", 0.8741, 0.1212, 0.0365], ["Si", 0.6238, 0.8783, 0.0396], ["Si", 0.8737, 0.621, 0.0461], ["Si", 0.9839, 0.2728, 0.9977], ["Si", 0.2703, 0.98, 0.9966], ["Si", 0.0134, 0.7344, 0.0068], ["Si", 0.2102, 0.5289, 0.0056], ["Si", 0.5163, 0.2275, 0.0004], ["Si", 0.7229, 0.0183, 0.9924], ["Si", 0.4811, 0.7774, 0.9953], ["Si", 0.7768, 0.4749, 0.0029], ["Ga", 0.2144, 0.0452, 0.8105], ["O", 0.7224, 0.0124, 0.5209], ["Ta", 0.3684, 0.4089, 0.9245], ["O", 0.5538, 0.7408, 0.9523], ["Ga", 0.6958, 0.5579, 0.6502], ["O", 0.346, 0.7597, 0.7329], ["O", 0.2493, 0.452, 0.9648], ["O", 0.4512, 0.2676, 0.5254], ["O", 0.1701, 0.922, 0.7129], ["O", 0.5841, 0.0398, 0.6593], ["O", 0.3118, 0.1937, 0.8051], ["Ta", 0.3803, 0.9286, 0.736], ["O", 0.4549, 0.4784, 0.4646], ["Ta", 0.4503, 0.0052, 0.626], ["O", 0.0772, 0.1761, 0.6893], ["O", 0.0251, 0.555, 0.4671], ["O", 0.9019, 0.3626, 0.5527], ["O", 0.5543, 0.6367, 0.8638], ["Ta", 0.5865, 0.1312, 0.5264], ["O", 0.1113, 0.6322, 0.9878], ["O", 0.0579, 0.7415, 0.9026], ["Ta", 0.1999, 0.7619, 0.6846], ["O", 0.5992, 0.637, 0.6116], ["O", 0.3839, 0.6162, 0.7995], ["Ta", 0.1945, 0.0656, 0.6749], ["O", 0.1655, 0.632, 0.7222], ["Ga", 0.8681, 0.4419, 0.8548], ["O", 0.4456, 0.29, 0.9618], ["O", 0.5499, 0.9536, 0.7361], ["O", 0.1015, 0.6889, 0.5506], ["O", 0.2725, 0.5271, 0.8873], ["O", 0.6101, 0.4359, 0.8001], ["O", 0.319, 0.1044, 0.722], ["O", 0.3501, 0.9124, 0.6704], ["O", 0.9964, 0.9961, 0.909], ["O", 0.0308, 0.1994, 0.8635], ["O", 0.2451, 0.7154, 0.4727], ["O", 0.1185, 0.1238, 0.4392], ["O", 0.2705, 0.2929, 0.4632], ["Ga", 0.3857, 0.2338, 0.7543], ["O", 0.7692, 0.368, 0.729], ["O", 0.6657, 0.5076, 0.5288], ["O", 0.6017, 0.4382, 0.6739], ["O", 0.9985, 0.4409, 0.7205], ["Ta", 0.6371, 0.6205, 0.918], ["O", 0.7869, 0.8921, 0.7487], ["O", 0.9473, 0.6948, 0.7558], ["O", 0.0001, 0.4796, 0.8873], ["O", 0.0556, 0.0294, 0.8002], ["Ta", 0.8697, 0.7688, 0.7093], ["O", 0.7151, 0.4636, 0.8797], ["O", 0.9227, 0.4864, 0.8033], ["O", 0.7089, 0.2621, 0.4801], ["Ta", 0.1189, 0.8635, 0.5806], ["O", 0.3386, 0.6324, 0.6702], ["O", 0.5434, 0.1812, 0.8288], ["O", 0.8785, 0.3749, 0.9864], ["O", 0.8321, 0.5356, 0.6167], ["Ta", 0.9411, 0.1533, 0.8144], ["O", 0.8137, 0.2879, 0.8332], ["O", 0.1084, 0.6338, 0.8217], ["O", 0.2677, 0.2574, 0.9018], ["O", 0.7899, 0.8969, 0.6712], ["Ta", 0.3324, 0.5652, 0.7444], ["Ga", 0.6368, 0.0341, 0.9035], ["Ga", 0.1413, 0.6155, 0.5001], ["Ga", 0.647, 0.6581, 0.5509], ["O", 0.3566, 0.6288, 0.5779], ["O", 0.8041, 0.1364, 0.7091], ["O", 0.2097, 0.0402, 0.9552], ["Ta", 0.7576, 0.8816, 0.8161], ["O", 0.4522, 0.8372, 0.6056], ["O", 0.7806, 0.7646, 0.5486], ["Ta", 0.9416, 0.4133, 0.6062], ["O", 0.6529, 0.9278, 0.8583], ["O", 0.0174, 0.766, 0.6792], ["O", 0.1238, 0.977, 0.6262], ["O", 0.8022, 0.0533, 0.8075], ["O", 0.0439, 0.2271, 0.9535], ["O", 0.4951, 0.5169, 0.9337], ["O", 0.3772, 0.887, 0.4408], ["O", 0.9791, 0.9142, 0.5518], ["Ta", 0.0403, 0.5472, 0.7678], ["Ta", 0.5569, 0.6034, 0.8063], ["O", 0.2614, 0.8913, 0.5507], ["O", 0.3317, 0.9433, 0.7909], ["Ta", 0.3587, 0.3866, 0.5002], ["Ga", 0.1957, 0.5917, 0.5878], ["Ta", 0.5964, 0.4006, 0.7312], ["O", 0.4991, 0.052, 0.5697], ["O", 0.2345, 0.4847, 0.5249], ["Ta", 0.6449, 0.299, 0.8549], ["O", 0.2059, 0.4757, 0.7725], ["O", 0.1748, 0.7395, 0.6229], ["Ga", 0.397, 0.786, 0.5506], ["O", 0.3229, 0.1231, 0.6355], ["O", 0.9079, 0.3038, 0.6493], ["O", 0.9742, 0.2404, 0.7661], ["O", 0.9532, 0.966, 0.4717], ["O", 0.2411, 0.0567, 0.8676], ["O", 0.3909, 0.396, 0.7327], ["O", 0.6744, 0.2386, 0.5589], ["Ta", 0.8368, 0.8884, 0.5138], ["O", 0.8901, 0.8402, 0.8478], ["O", 0.4707, 0.0676, 0.9004], ["O", 0.776, 0.7281, 0.9076], ["Ta", 0.3901, 0.1734, 0.8648], ["Ta", 0.1195, 0.5961, 0.8765], ["O", 0.5298, 0.7479, 0.5227], ["Ta", 0.9156, 0.8377, 0.9121], ["Ta", 0.7043, 0.0022, 0.7055], ["O", 0.5215, 0.0668, 0.4716], ["Ta", 0.1182, 0.1261, 0.9114], ["O", 0.6698, 0.7334, 0.797], ["O", 0.6154, 0.1231, 0.9834], ["O", 0.5294, 0.5734, 0.7418], ["O", 0.6884, 0.1952, 0.8977], ["O", 0.6256, 0.6296, 0.4365], ["O", 0.3733, 0.8769, 0.9827], ["Ga", 0.4411, 0.6715, 0.6275], ["O", 0.1042, 0.4688, 0.6085], ["O", 0.7475, 0.9684, 0.9434], ["O", 0.725, 0.5436, 0.9623], ["O", 0.7657, 0.6472, 0.6927], ["Ga", 0.7447, 0.3663, 0.529], ["O", 0.9379, 0.8075, 0.9704], ["O", 0.4696, 0.3399, 0.8761], ["O", 0.5508, 0.235, 0.7397], ["Ta", 0.9174, 0.2886, 0.7113], ["O", 0.7846, 0.7949, 0.466], ["O", 0.8731, 0.3854, 0.4404]]}, "structure_after_r2scan": {"lattice_angstrom": [[10.88, 0.0, 0.0], [0.0, 10.88, 0.0], [0.0, 0.0, 31.96]], "sites_fractional": [["Si", 0.0146, 0.0179, 0.4279], ["Si", 0.215, 0.2236, 0.4201], ["Si", 0.9738, 0.4842, 0.4255], ["Si", 0.2814, 0.7771, 0.4278], ["Si", 0.4788, 0.9912, 0.4282], ["Si", 0.7661, 0.2789, 0.4307], ["Si", 0.5247, 0.5311, 0.421], ["Si", 0.7277, 0.733, 0.4234], ["Si", 0.1161, 0.3777, 0.3825], ["Si", 0.3716, 0.1242, 0.383], ["Si", 0.1254, 0.8746, 0.3867], ["Si", 0.3757, 0.634, 0.3823], ["Si", 0.6258, 0.3755, 0.3842], ["Si", 0.8695, 0.1279, 0.3876], ["Si", 0.621, 0.8821, 0.385], ["Si", 0.8719, 0.6264, 0.3826], ["Si", 0.9944, 0.2478, 0.3408], ["Si", 0.2476, 0.9969, 0.3407], ["Si", 0.002, 0.7509, 0.3417], ["Si", 0.2498, 0.5011, 0.3414], ["Si", 0.4994, 0.2502, 0.3413], ["Si", 0.75, 0.0024, 0.3421], ["Si", 0.5027, 0.755, 0.3398], ["Si", 0.7498, 0.4991, 0.3399], ["Si", 0.125, 0.125, 0.2979], ["Si", 0.375, 0.375, 0.2979], ["Si", 0.125, 0.625, 0.2979], ["Si", 0.375, 0.875, 0.2979], ["Si", 0.625, 0.125, 0.2979], ["Si", 0.875, 0.375, 0.2979], ["Si", 0.625, 0.625, 0.2979], ["Si", 0.875, 0.875, 0.2979], ["Si", 0.0, 0.0, 0.2553], ["Si", 0.25, 0.25, 0.2553], ["Si", 0.0, 0.5, 0.2553], ["Si", 0.25, 0.75, 0.2553], ["Si", 0.5, 0.0, 0.2553], ["Si", 0.75, 0.25, 0.2553], ["Si", 0.5, 0.5, 0.2553], ["Si", 0.75, 0.75, 0.2553], ["Si", 0.125, 0.375, 0.2128], ["Si", 0.375, 0.125, 0.2128], ["Si", 0.125, 0.875, 0.2128], ["Si", 0.375, 0.625, 0.2128], ["Si", 0.625, 0.375, 0.2128], ["Si", 0.875, 0.125, 0.2128], ["Si", 0.625, 0.875, 0.2128], ["Si", 0.875, 0.625, 0.2128], ["Si", 0.0, 0.25, 0.1702], ["Si", 0.25, 0.0, 0.1702], ["Si", 0.0, 0.75, 0.1702], ["Si", 0.25, 0.5, 0.1702], ["Si", 0.5, 0.25, 0.1702], ["Si", 0.75, 0.0, 0.1702], ["Si", 0.5, 0.75, 0.1702], ["Si", 0.75, 0.5, 0.1702], ["Si", 0.125, 0.125, 0.1277], ["Si", 0.375, 0.375, 0.1277], ["Si", 0.125, 0.625, 0.1277], ["Si", 0.375, 0.875, 0.1277], ["Si", 0.625, 0.125, 0.1277], ["Si", 0.875, 0.375, 0.1277], ["Si", 0.625, 0.625, 0.1277], ["Si", 0.875, 0.875, 0.1277], ["Si", 0.0005, 0.0004, 0.0829], ["Si", 0.2516, 0.2476, 0.0844], ["Si", 0.9998, 0.4976, 0.0874], ["Si", 0.2551, 0.7493, 0.085], ["Si", 0.5019, 0.9979, 0.0847], ["Si", 0.7546, 0.2445, 0.0838], ["Si", 0.5017, 0.4992, 0.0831], ["Si", 0.7485, 0.7505, 0.0842], ["Si", 0.1206, 0.3728, 0.0445], ["Si", 0.3755, 0.12, 0.0416], ["Si", 0.1333, 0.8772, 0.0424], ["Si", 0.3795, 0.6285, 0.0394], ["Si", 0.6295, 0.3702, 0.0416], ["Si", 0.877, 0.1202, 0.0363], ["Si", 0.6271, 0.8762, 0.0396], ["Si", 0.8756, 0.6199, 0.0451], ["Si", 0.9873, 0.2704, 0.9973], ["Si", 0.2757, 0.9771, 0.9967], ["Si", 0.0185, 0.7312, 0.0067], ["Si", 0.2159, 0.5269, 0.0061], ["Si", 0.5194, 0.2263, 0.0013], ["Si", 0.7245, 0.0182, 0.9932], ["Si", 0.4855, 0.7754, 0.9957], ["Si", 0.7814, 0.472, 0.0021], ["Ga", 0.2234, 0.0413, 0.8087], ["O", 0.7306, 0.0051, 0.5212], ["Ta", 0.3742, 0.4036, 0.924], ["O", 0.5584, 0.7362, 0.9524], ["Ga", 0.714, 0.5501, 0.6469], ["O", 0.3579, 0.7578, 0.7308], ["O", 0.2598, 0.454, 0.9647], ["O", 0.4597, 0.2617, 0.5234], ["O", 0.1839, 0.9185, 0.7114], ["O", 0.5945, 0.0353, 0.6571], ["O", 0.3207, 0.1899, 0.8023], ["Ta", 0.3916, 0.9266, 0.7338], ["O", 0.4591, 0.4742, 0.464], ["Ta", 0.4629, 0.9985, 0.6229], ["O", 0.0893, 0.1698, 0.6867], ["O", 0.0256, 0.5459, 0.4679], ["O", 0.9139, 0.3506, 0.5511], ["O", 0.564, 0.6328, 0.8617], ["Ta", 0.597, 0.1269, 0.5235], ["O", 0.1166, 0.6292, 0.9881], ["O", 0.0687, 0.7354, 0.8995], ["Ta", 0.2118, 0.7599, 0.6815], ["O", 0.6138, 0.6279, 0.6095], ["O", 0.3947, 0.6139, 0.7958], ["Ta", 0.2058, 0.0584, 0.6718], ["O", 0.1777, 0.6319, 0.7195], ["Ga", 0.8745, 0.4404, 0.8503], ["O", 0.4506, 0.2874, 0.9617], ["O", 0.5617, 0.9503, 0.7353], ["O", 0.1123, 0.677, 0.5502], ["O", 0.2793, 0.5171, 0.885], ["O", 0.6201, 0.4325, 0.798], ["O", 0.3324, 0.1012, 0.7189], ["O", 0.3611, 0.9072, 0.6685], ["O", 0.0062, 0.9904, 0.908], ["O", 0.0382, 0.194, 0.8621], ["O", 0.2471, 0.7115, 0.4719], ["O", 0.1193, 0.123, 0.4395], ["O", 0.2711, 0.29, 0.4628], ["Ga", 0.3967, 0.2307, 0.7515], ["O", 0.7836, 0.3634, 0.7281], ["O", 0.6818, 0.4991, 0.5276], ["O", 0.6206, 0.4313, 0.6717], ["O", 0.0123, 0.4367, 0.7169], ["Ta", 0.6426, 0.6193, 0.9174], ["O", 0.7982, 0.8881, 0.7466], ["O", 0.9595, 0.6912, 0.7525], ["O", 0.0083, 0.4776, 0.8822], ["O", 0.0646, 0.0252, 0.7985], ["Ta", 0.8806, 0.7671, 0.7064], ["O", 0.7239, 0.4605, 0.8772], ["O", 0.9333, 0.484, 0.7991], ["O", 0.7138, 0.2512, 0.4788], ["Ta", 0.1305, 0.8472, 0.5786], ["O", 0.3565, 0.6243, 0.6703], ["O", 0.5509, 0.1801, 0.8265], ["O", 0.8832, 0.3729, 0.985], ["O", 0.8513, 0.5292, 0.6144], ["Ta", 0.9515, 0.1505, 0.8125], ["O", 0.8224, 0.2853, 0.8301], ["O", 0.1222, 0.6274, 0.8176], ["O", 0.2749, 0.2521, 0.901], ["O", 0.8, 0.8951, 0.6691], ["Ta", 0.3469, 0.5629, 0.7402], ["Ga", 0.6455, 0.0309, 0.9031], ["Ga", 0.1466, 0.6069, 0.4981], ["Ga", 0.6629, 0.6503, 0.5485], ["O", 0.3722, 0.6201, 0.5775], ["O", 0.8164, 0.1319, 0.708], ["O", 0.2179, 0.0368, 0.9542], ["Ta", 0.7665, 0.8792, 0.8145], ["O", 0.4658, 0.8283, 0.605], ["O", 0.7951, 0.7567, 0.5479], ["Ta", 0.9563, 0.4027, 0.604], ["O", 0.6645, 0.9261, 0.8573], ["O", 0.0295, 0.7689, 0.677], ["O", 0.1369, 0.9607, 0.6258], ["O", 0.8131, 0.0501, 0.806], ["O", 0.0489, 0.2221, 0.9531], ["O", 0.5014, 0.5131, 0.931], ["O", 0.3789, 0.885, 0.4419], ["O", 0.994, 0.9029, 0.55], ["Ta", 0.0534, 0.5446, 0.7642], ["Ta", 0.5667, 0.6008, 0.8043], ["O", 0.2741, 0.8789, 0.5501], ["O", 0.3422, 0.9418, 0.7887], ["Ta", 0.3647, 0.3796, 0.4989], ["Ga", 0.2122, 0.5729, 0.5835], ["Ta", 0.6101, 0.3966, 0.7291], ["O", 0.5097, 0.0454, 0.5675], ["O", 0.2429, 0.4802, 0.5257], ["Ta", 0.6541, 0.296, 0.8532], ["O", 0.2186, 0.4705, 0.7671], ["O", 0.1894, 0.7237, 0.6216], ["Ga", 0.4108, 0.7765, 0.5496], ["O", 0.3335, 0.1144, 0.6325], ["O", 0.9175, 0.2965, 0.6478], ["O", 0.989, 0.2372, 0.7641], ["O", 0.9576, 0.9637, 0.4708], ["O", 0.249, 0.0539, 0.8658], ["O", 0.4063, 0.3927, 0.7299], ["O", 0.6836, 0.233, 0.5573], ["Ta", 0.8461, 0.8828, 0.5124], ["O", 0.8987, 0.8339, 0.8454], ["O", 0.4799, 0.0651, 0.8981], ["O", 0.7834, 0.726, 0.9067], ["Ta", 0.3983, 0.1692, 0.8625], ["Ta", 0.1302, 0.5906, 0.8727], ["O", 0.5437, 0.7402, 0.5218], ["Ta", 0.9279, 0.8309, 0.9103], ["Ta", 0.7142, 0.9997, 0.7036], ["O", 0.5304, 0.0608, 0.47], ["Ta", 0.1267, 0.1231, 0.9111], ["O", 0.6778, 0.7316, 0.795], ["O", 0.6179, 0.123, 0.9833], ["O", 0.5434, 0.5691, 0.739], ["O", 0.6995, 0.1905, 0.895], ["O", 0.6277, 0.6278, 0.4376], ["O", 0.3787, 0.8748, 0.9821], ["Ga", 0.4566, 0.6621, 0.6266], ["O", 0.1198, 0.4549, 0.6071], ["O", 0.751, 0.9684, 0.9444], ["O", 0.7299, 0.5388, 0.9606], ["O", 0.7795, 0.6437, 0.6893], ["Ga", 0.7584, 0.3564, 0.5265], ["O", 0.9483, 0.8014, 0.9681], ["O", 0.4789, 0.332, 0.8759], ["O", 0.5631, 0.231, 0.7374], ["Ta", 0.9304, 0.2841, 0.7093], ["O", 0.7879, 0.7918, 0.4652], ["O", 0.8729, 0.3814, 0.4414]]}, "definitions": "The barrier for holes is the channel's valence edge less the insulator's, and that for electrons is the insulator's conduction edge less the channel's. By our own rule, the glass's valence edge passes over one filled level for every 20 anions, which in oxides usually puts it 0.2 to 0.7 eV under the highest, and with nitrogen can put it further. Its conduction edge passes over up to as many empty levels that are spread over fewer than ten atoms.", "run_times": ["r²SCAN and HSE06 on the channel's crystal in our DFT code (8 atoms): 26 s on 16 vCPUs (Intel Xeon).", "melt, quench and vibrations of the glass with PET-MAD, 6 runs (96 atoms): 1,334 to 1,470 s each on 4 vCPUs (AMD EPYC).", "r²SCAN relaxation of the glass in our DFT code, 6 runs (96 atoms): 262 to 1,346 s each on 16 vCPUs (Intel Xeon).", "levels of the glass in our DFT code, once with HSE06 and twice with dielectric-dependent PBE0, 6 runs (96 atoms): 199 to 404 s each on 16 vCPUs (AMD EPYC).", "melt and quench of the insulator on the channel with PET-MAD, 10 runs (219 atoms): 536 to 1,409 s each on 16 vCPUs (AMD EPYC, Intel Xeon).", "r²SCAN relaxation of the stack in our DFT code, 10 runs (219 atoms): 137 to 430 s each on 16 vCPUs (AMD EPYC, Intel Xeon)."]}